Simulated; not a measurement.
{"material": "amorphous Al₀.₉Sr₀.₁O₁.₄₅ on Si", "family": "amorphous insulators on silicon, germanium and other cubic channels", "design": {"channel": "Si", "host": "Al", "guest": "Sr", "share": 0.1, "nitrogen": 0}, "what": "one cell of amorphous Al₀.₉Sr₀.₁O₁.₄₅", "formula": "Al44Sr5O71", "method": "Quenched from the melt with the learned potential PET-MAD, which also gave the vibrations, and relaxed with its cell in r²SCAN (our DFT code). The gap with vibrations is from one snapshot, so its difference from the gap at rest is noisy. A gap is at Γ. It passes over one filled level for every 20 anions, and up to as many empty ones that are spread over fewer than ten atoms. Our DFT code is version 0.2.0, and VASP is version 6.6.1, in our patched build r10. PET-MAD gives forces in two ways, as the gradient of its energy and by a quicker direct prediction, which needn't agree with it. This cell was quenched with the gradient, and the glasses in the method's own check against measurements with the direct forces. The optical permittivity is from r²SCAN in VASP.", "check_against_measurements": {"summary": "This method failed its check, against internal photoemission from one group on 12 channels and photoemission from seven groups on silicon. Between channels, a change in the insulator's conduction edge over the channel's valence edge was 0.68 eV off (root mean square), where 0.5 was allowed and predicting no change gives 0.70. A change of insulator was 0.69 eV off for electrons, against 0.64, and 0.87 for holes, against 0.92. Without silica, both were about twice as far off as predicting no change. Against internal photoemission, the conduction edges of insulators other than silica lay 0.5 eV too low on silicon, on average, and 0.5 eV too high on germanium. Barriers for holes were 0.7 eV too high on average, and Al₂O₃'s and HfO₂'s on silicon 0.9 to 2.3 eV too high. Nine of the alloy channels weren't compared, SiGe among them. The channel's gap, which the barrier for electrons subtracts, is unchecked, as are the density, the permittivity and the bonds.", "properties": {}}, "caveats": ["By our own rule, a cell is partly crystallised if its cations' strongest Bragg peak is over half a perfect crystal's. Glassy ones have 0.15 to 0.4 of it, and some lie between.", "The hybrid's gaps of these glasses can miss those of real films by about 2 eV either way. Silica's is 9.9 eV against a measured 8.9 (Afanas'ev and Stesmans, 2000)."], "quench_ps": 13.8, "partly_crystallised": false, "density_g_cm3": 3.072, "optical_permittivity_zz": 2.651, "gap_ev": {"r2scan": 4.473, "hse06": 5.527, "dielectric_dependent_pbe0": 7.531, "dielectric_dependent_pbe0_with_vibrations": 7.19}, "cations": {"Al": {"anions_around": 4.318, "median_bond_angstrom": 1.791}, "Sr": {"anions_around": 6.6, "median_bond_angstrom": 2.619}}, "largest_force_left_ev_angstrom": 0.052, "structure_from_learned_potential": {"lattice_angstrom": [[11.429, 0.0, 0.0], [0.0, 11.429, 0.0], [0.0, 0.0, 11.429]], "sites_fractional": [["O", 0.3909, 0.0233, 0.5777], ["Al", 0.2594, 0.1503, 0.2409], ["O", 0.7744, 0.3938, 0.0318], ["O", 0.7824, 0.1267, 0.7444], ["Al", 0.9732, 0.7298, 0.0615], ["O", 0.2281, 0.8679, 0.7218], ["Al", 0.5227, 0.793, 0.8571], ["Sr", 0.0203, 0.3537, 0.3155], ["O", 0.8152, 0.479, 0.2472], ["Al", 0.1357, 0.2042, 0.589], ["O", 0.9552, 0.5788, 0.0617], ["O", 0.7836, 0.9788, 0.2238], ["O", 0.5975, 0.7826, 0.5763], ["Sr", 0.5877, 0.2375, 0.649], ["O", 0.5156, 0.0344, 0.1866], ["O", 0.1157, 0.2005, 0.2206], ["O", 0.8987, 0.2213, 0.1437], ["O", 0.5673, 0.1066, 0.8257], ["Al", 0.3114, 0.3392, 0.7115], ["Al", 0.8535, 0.5372, 0.6603], ["O", 0.3219, 0.4669, 0.9861], ["O", 0.4672, 0.4771, 0.5412], ["O", 0.6293, 0.0264, 0.5823], ["O", 0.2937, 0.0811, 0.8006], ["O", 0.6729, 0.1579, 0.0402], ["Al", 0.1088, 0.4329, 0.6435], ["Al", 0.6831, 0.5861, 0.8931], ["O", 0.8487, 0.696, 0.6079], ["Al", 0.5307, 0.1855, 0.1263], ["Al", 0.3675, 0.3741, 0.1124], ["O", 0.8699, 0.498, 0.4823], ["Al", 0.5139, 0.9207, 0.5811], ["O", 0.0048, 0.925, 0.7502], ["Al", 0.6231, 0.7783, 0.415], ["Al", 0.88, 0.8954, 0.8402], ["O", 0.3981, 0.007, 0.9726], ["O", 0.346, 0.6939, 0.6066], ["Al", 0.2426, 0.0535, 0.9588], ["O", 0.0215, 0.1852, 0.6995], ["Al", 0.3121, 0.4058, 0.3359], ["O", 0.1448, 0.0493, 0.5748], ["O", 0.3262, 0.0534, 0.35], ["O", 0.9981, 0.0028, 0.1002], ["Al", 0.363, 0.1568, 0.4681], ["O", 0.4565, 0.405, 0.2775], ["Al", 0.2921, 0.7264, 0.7425], ["O", 0.6602, 0.3867, 0.4569], ["Al", 0.0627, 0.2385, 0.8388], ["O", 0.4808, 0.8993, 0.753], ["Al", 0.5927, 0.7099, 0.1125], ["Al", 0.1079, 0.8313, 0.8303], ["O", 0.2585, 0.4726, 0.6459], ["O", 0.8828, 0.0375, 0.5751], ["O", 0.5125, 0.8933, 0.4148], ["O", 0.7622, 0.8563, 0.4234], ["Al", 0.1286, 0.9171, 0.0957], ["Al", 0.8124, 0.376, 0.8751], ["O", 0.3889, 0.8487, 0.1977], ["O", 0.3701, 0.2175, 0.154], ["O", 0.4008, 0.6967, 0.8595], ["O", 0.6575, 0.621, 0.414], ["O", 0.7697, 0.8711, 0.7334], ["Al", 0.7926, 0.8258, 0.2622], ["Al", 0.5598, 0.3211, 0.3517], ["O", 0.5041, 0.3194, 0.0385], ["O", 0.7065, 0.6227, 0.0452], ["O", 0.2914, 0.2265, 0.6031], ["Al", 0.5397, 0.3527, 0.895], ["Sr", 0.717, 0.0787, 0.3855], ["O", 0.8204, 0.3473, 0.6596], ["Al", 0.8486, 0.9652, 0.0882], ["Al", 0.4605, 0.9274, 0.0859], ["Al", 0.4411, 0.0319, 0.8271], ["O", 0.0818, 0.334, 0.5296], ["O", 0.6896, 0.5599, 0.6456], ["O", 0.8096, 0.9976, 0.9388], ["O", 0.5555, 0.8301, 0.0082], ["Sr", 0.2811, 0.6565, 0.2189], ["O", 0.1661, 0.6868, 0.8233], ["O", 0.5086, 0.2065, 0.4428], ["Al", 0.8006, 0.5731, 0.3642], ["Al", 0.7567, 0.0001, 0.6561], ["O", 0.8549, 0.8085, 0.1176], ["Al", 0.7045, 0.1302, 0.8874], ["Al", 0.7557, 0.265, 0.1205], ["O", 0.0022, 0.5182, 0.6979], ["O", 0.8558, 0.2286, 0.4728], ["O", 0.6806, 0.2969, 0.8519], ["Al", 0.3394, 0.5582, 0.5445], ["O", 0.2773, 0.2603, 0.3771], ["O", 0.1678, 0.9176, 0.9453], ["O", 0.106, 0.7711, 0.1316], ["O", 0.6417, 0.2516, 0.2356], ["O", 0.2455, 0.4314, 0.199], ["O", 0.5515, 0.5076, 0.8969], ["O", 0.6445, 0.7682, 0.2459], ["O", 0.9519, 0.323, 0.8917], ["Al", 0.8898, 0.7738, 0.4787], ["Al", 0.0162, 0.9594, 0.5973], ["Al", 0.6063, 0.5237, 0.5234], ["Al", 0.818, 0.5237, 0.1018], ["O", 0.9671, 0.7913, 0.9166], ["O", 0.4423, 0.3228, 0.7804], ["O", 0.2751, 0.5377, 0.4068], ["O", 0.1193, 0.163, 0.962], ["O", 0.8079, 0.524, 0.83], ["O", 0.463, 0.6303, 0.0971], ["O", 0.8787, 0.7025, 0.3367], ["Al", 0.0321, 0.1554, 0.1033], ["Al", 0.4237, 0.5754, 0.9589], ["O", 0.6465, 0.7131, 0.8173], ["O", 0.0148, 0.8492, 0.4981], ["Al", 0.265, 0.0032, 0.6649], ["Al", 0.8803, 0.194, 0.6344], ["Al", 0.7067, 0.7273, 0.6709], ["Al", 0.804, 0.3642, 0.507], ["Sr", 0.0985, 0.511, 0.9107], ["Al", 0.4316, 0.9553, 0.3006], ["O", 0.1664, 0.3364, 0.7753], ["O", 0.2295, 0.0307, 0.1246]]}, "structure_after_r2scan": {"lattice_angstrom": [[11.403, 0.169, -0.177], [0.169, 11.764, 0.14], [-0.177, 0.14, 11.132]], "sites_fractional": [["O", 0.3898, 0.0264, 0.5774], ["Al", 0.2588, 0.1544, 0.2336], ["O", 0.7764, 0.395, 0.0313], ["O", 0.7799, 0.1219, 0.745], ["Al", 0.9777, 0.7284, 0.0703], ["O", 0.2274, 0.8672, 0.7189], ["Al", 0.5237, 0.7921, 0.8552], ["Sr", 0.0314, 0.3619, 0.299], ["O", 0.8245, 0.4836, 0.2544], ["Al", 0.1317, 0.202, 0.5871], ["O", 0.9601, 0.5808, 0.0691], ["O", 0.7839, 0.9733, 0.2269], ["O", 0.5953, 0.7857, 0.5798], ["Sr", 0.588, 0.2346, 0.6472], ["O", 0.5167, 0.0356, 0.1897], ["O", 0.1132, 0.2012, 0.2154], ["O", 0.8929, 0.2123, 0.141], ["O", 0.5664, 0.1045, 0.8228], ["Al", 0.3092, 0.3345, 0.7087], ["Al", 0.856, 0.5468, 0.6631], ["O", 0.3283, 0.4724, 0.979], ["O", 0.4657, 0.4861, 0.5409], ["O", 0.6278, 0.0266, 0.5773], ["O", 0.2896, 0.0757, 0.7972], ["O", 0.6697, 0.1568, 0.0426], ["Al", 0.1043, 0.4269, 0.6389], ["Al", 0.6864, 0.5813, 0.8911], ["O", 0.8517, 0.6985, 0.6182], ["Al", 0.5291, 0.1846, 0.1252], ["Al", 0.3681, 0.3741, 0.1071], ["O", 0.8625, 0.4991, 0.4977], ["Al", 0.5151, 0.9251, 0.5804], ["O", 0.0046, 0.9271, 0.7538], ["Al", 0.6214, 0.7809, 0.4164], ["Al", 0.8819, 0.8956, 0.8446], ["O", 0.4016, 0.0088, 0.9737], ["O", 0.3278, 0.6865, 0.5993], ["Al", 0.2435, 0.0485, 0.9595], ["O", 0.0214, 0.1825, 0.7001], ["Al", 0.3067, 0.4059, 0.3273], ["O", 0.1397, 0.051, 0.5699], ["O", 0.3271, 0.0618, 0.3496], ["O", 0.0011, 0.0, 0.1065], ["Al", 0.3622, 0.1626, 0.4665], ["O", 0.4505, 0.4049, 0.2679], ["Al", 0.2871, 0.7254, 0.7381], ["O", 0.6562, 0.3942, 0.46], ["Al", 0.0643, 0.2388, 0.8396], ["O", 0.4828, 0.9024, 0.7528], ["Al", 0.5984, 0.708, 0.1111], ["Al", 0.111, 0.8317, 0.835], ["O", 0.2531, 0.464, 0.6379], ["O", 0.8803, 0.0376, 0.5732], ["O", 0.5088, 0.894, 0.4149], ["O", 0.7607, 0.8533, 0.4289], ["Al", 0.1343, 0.9165, 0.103], ["Al", 0.8155, 0.3704, 0.8568], ["O", 0.3908, 0.8534, 0.1962], ["O", 0.368, 0.2184, 0.145], ["O", 0.4058, 0.6973, 0.8523], ["O", 0.6552, 0.6253, 0.4143], ["O", 0.7705, 0.8716, 0.735], ["Al", 0.7922, 0.8248, 0.2663], ["Al", 0.5595, 0.3261, 0.3508], ["O", 0.5063, 0.3204, 0.038], ["O", 0.7107, 0.6201, 0.0463], ["O", 0.2875, 0.2247, 0.601], ["Al", 0.5429, 0.3556, 0.8931], ["Sr", 0.7175, 0.0808, 0.3806], ["O", 0.8207, 0.3405, 0.6761], ["Al", 0.8532, 0.9621, 0.0938], ["Al", 0.4704, 0.9272, 0.0875], ["Al", 0.4417, 0.0322, 0.8246], ["O", 0.0731, 0.3308, 0.5252], ["O", 0.6903, 0.568, 0.6492], ["O", 0.8097, 0.996, 0.9416], ["O", 0.5587, 0.8291, 0.0081], ["Sr", 0.2894, 0.6603, 0.2135], ["O", 0.1677, 0.6896, 0.8274], ["O", 0.5057, 0.215, 0.4421], ["Al", 0.8005, 0.5763, 0.3696], ["Al", 0.7564, 0.9993, 0.6551], ["O", 0.8595, 0.8085, 0.1228], ["Al", 0.703, 0.1274, 0.8896], ["Al", 0.7515, 0.2659, 0.1163], ["O", 0.005, 0.515, 0.6997], ["O", 0.8381, 0.2307, 0.4828], ["O", 0.6814, 0.293, 0.853], ["Al", 0.3302, 0.5546, 0.5404], ["O", 0.2752, 0.2652, 0.3704], ["O", 0.1738, 0.915, 0.9499], ["O", 0.111, 0.7734, 0.1397], ["O", 0.6411, 0.2537, 0.2373], ["O", 0.2367, 0.4268, 0.1849], ["O", 0.556, 0.5059, 0.8917], ["O", 0.6456, 0.7711, 0.245], ["O", 0.9559, 0.3214, 0.8965], ["Al", 0.8919, 0.7743, 0.4868], ["Al", 0.0159, 0.9611, 0.597], ["Al", 0.6039, 0.5292, 0.5256], ["Al", 0.8241, 0.5199, 0.1018], ["O", 0.9725, 0.7918, 0.9219], ["O", 0.4439, 0.3225, 0.7773], ["O", 0.2679, 0.5331, 0.3967], ["O", 0.1177, 0.1538, 0.961], ["O", 0.8141, 0.5214, 0.8319], ["O", 0.4704, 0.6317, 0.0931], ["O", 0.8794, 0.7007, 0.3466], ["Al", 0.0274, 0.1495, 0.1012], ["Al", 0.4294, 0.5757, 0.9535], ["O", 0.6501, 0.713, 0.8223], ["O", 0.0148, 0.849, 0.5043], ["Al", 0.2636, 0.9995, 0.6608], ["Al", 0.8763, 0.1878, 0.6381], ["Al", 0.7083, 0.7309, 0.6758], ["Al", 0.8012, 0.3669, 0.5179], ["Sr", 0.0993, 0.512, 0.9112], ["Al", 0.4254, 0.96, 0.2993], ["O", 0.1662, 0.3314, 0.7739], ["O", 0.231, 0.0302, 0.1283]]}, "run_times": ["r²SCAN and HSE06 on the channel's crystal in our DFT code (8 atoms): 26 s on 16 vCPUs (Intel Xeon).", "melt and quench of the insulator on the channel with PET-MAD, 10 runs (234 atoms): 518 to 1,430 s each on 16 vCPUs (AMD EPYC, Intel Xeon).", "r²SCAN relaxation of the stack in our DFT code, 10 runs (234 atoms): 110 to 267 s each on 16 vCPUs (Intel Xeon).", "melt, quench and vibrations of the glass with PET-MAD, on its energy's gradient, 6 runs (120 atoms): 3,683 to 3,813 s each on 4 vCPUs (AMD EPYC).", "r²SCAN relaxation of the glass in our DFT code, 6 runs (120 atoms): 91 to 469 s each on 16 vCPUs (AMD EPYC, Intel Xeon).", "levels of the glass in our DFT code, once with HSE06 and twice with dielectric-dependent PBE0, 6 runs (120 atoms): 153 to 472 s each on 16 vCPUs (AMD EPYC, Intel Xeon)."]}